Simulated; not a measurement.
{"formula": "Ca3Ru2O7", "space_group": "P2/c", "property": "orbital make-up of the electronic states", "method": {"name": "r²SCAN, with Löwdin's projections of the states", "program": "our DFT code", "known_error": "In our tests on 61 crystals, our DFT code and VASP agreed within 0.05 eV on a centre and 1 point on a share nine times in ten, but another choice of orbitals often changes a share by 10 to 60% of itself, and typically moves a centre by 0.1 eV, or by 0.3 for an early metal's d and 0.7 for a metal's p."}, "notes": ["Our DFT code projects the states on free atoms' orbitals, made orthogonal by Löwdin's method, and our own script averages over energy, so counts and shares are approximate.", "A shell's centre is the mean energy of the middle 80% of its filled states, over all its element's atoms, and its marks are the means around their 10% and 90% points. Its count includes its share of the bonds, so a formally empty shell has one too.", "What a shell has below the lowest energy that is counted, as in the 2s bands of N, O and F, is left out, so its count can be short.", "Energies are from the Fermi level, and states are counted down to −12 eV. A shell may have gaps between its marks, so its centre is a mean and needn't be a level. Weight in a distant band can pull a mark far out, and the centre too.", "Densities of states are of both spins, and are converged to about 5%, except beside narrow peaks and in dips. Those at the Fermi level are averaged over about 0.1 eV, so beside a steep edge they take in its tail.", "The rest of the states lies in shells that aren't named, such as most elements' outer s, or in no orbital, as between the atoms. Most metals' empty p shells aren't projected on, so their neighbours' counts and shares take in part of that weight.", "The empty d shell of Ca is projected on for the shares, and not for the counts.", "The d shell of Ca is wide enough to take in part of the neighbours' states, so its weight at the Fermi level can be too high.", "The remaining notes are on the crystal's structure and ground state.", "Without a U, r²SCAN can turn an insulating oxide or halide with moments into a metal.", "r²SCAN can give a metal moments that are too large, or that the real one lacks, and can choose the wrong order."], "caution": "The crystal's structure or ground state is in some doubt; see the notes after the results.", "values": {"filled_shells": {"Ru 4d": {"electrons_per_atom": 5.9, "centre_eV": -4.2, "lower_mark_eV": -7.4, "upper_mark_eV": -0.7}, "O 2p": {"electrons_per_atom": 5.1, "centre_eV": -4.43, "lower_mark_eV": -7.0, "upper_mark_eV": -2.2}}, "states_at_the_fermi_level_per_eV_per_atom": 0.28, "mean_states_per_eV_per_atom_in_ranges_from_the_fermi_level": {"−1.5 to 0 eV": 0.35, "−0.3 to 0 eV": 0.19, "0 to 0.3 eV": 0.38, "0 to 1.5 eV": 0.25}, "shares_at_the_fermi_level_percent": {"Ru 4d": 66, "O 2p": 29, "Ca 3d": 3, "the rest": 2}, "states_at_the_fermi_level_per_eV_per_atom_of_its_element": {"Ca 3d": 0.029, "Ru 4d": 1.09, "O 2p": 0.14}}, "structure": {"cell": {"a": 10.275, "b": 5.452, "c": 5.358, "beta": 103.96}, "sites": [["Ca", "2e", 0, 0.2413, 0.25], ["Ca", "4g", 0.3766, 0.2716, 0.4616], ["Ru", "4g", 0.1964, 0.2477, 0.848], ["O", "2e", 0, 0.8137, 0.25], ["O", "4g", 0.1734, 0.446, 0.5294], ["O", "4g", 0.2172, 0.0574, 0.1667], ["O", "4g", 0.3957, 0.2914, 0.9315]], "relaxed_in": "r²SCAN", "starting_structure": "a guess, made by putting other elements into another crystal's structure, and relaxing or resizing it with learned potentials"}, "ground_state": {"method": "r²SCAN", "program": "our DFT code", "energy_above_hull_meV_per_atom": 30, "magnetic_order": "ferromagnetic", "kind_of_order_is_decided_in_this_method": false}, "notes_on_the_results": {"notes": ["Within 1.5 eV of the Fermi level the density of states, per eV and atom and averaged over about 0.1 eV, is highest (0.55) at −1.25 eV. It stays above half of that from −1.53 to −0.63 eV, which reaches beyond those 1.5 eV. Within 1.5 eV of the Fermi level it is lowest (0.057) at +1.10 eV.", "The remaining notes are on the crystal's structure and ground state.", "The crystal's relaxation began in space group Ccce with 24 atoms in the primitive cell, and didn't keep that symmetry.", "Another structure of this formula, one from the Materials Project in space group Cmc2_1, lies 23 meV per atom below the crystal.", "The magnetic order is undecided, since an order that lay near or below parallel spins in rougher runs has no final run on this structure.", "The ground state leaves out spin–orbit coupling, which is strong on Ru, and can change or remove the moments, and with them the order and any gap."]}, "run_times": {"this_property": ["Our DFT code, r²SCAN single point with density of states, 2 runs (48 atoms, 112 k-points, 637-point k-mesh for the density of states, spin-polarised): 12 to 13 min each on 16 vCPUs (Intel Xeon).", "Of these, the runs added for the analysis of the shells (methods run: r²SCAN) used 3.1 vCPU-hours.", "Of these, the runs added for the analysis of the Fermi level (methods run: r²SCAN) used 3.5 vCPU-hours.", "A calculation may also rest on runs that weren't added for it."]}}